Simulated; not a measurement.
{"material": "amorphous Hf₇₆Mg₁₉La₅ oxide", "nominal_atomic_percent": {"Hf": 27.29, "La": 1.8, "Mg": 6.82, "O": 64.09}, "how_its_cells_were_made": "The learned potential PET-MAD-S 1.6 cooled 6 melts of about 102 atoms (starting temperature 4200 to 4400 K) at 93 to 97 K/ps, with its pressure corrected to DFT's, to 45% of their starting temperature, and then to 300 K in a few ps. VASP, in r²SCAN+rVV10 without spin, then relaxed each glass's atoms and volume at 0 K. Springs kept the hot anions from pairing. So fast a quench leaves more disorder than a real glass has, and the composition may really crystallise or unmix.", "cells": 6, "density": {"method": "The volume that VASP's r²SCAN+rVV10 gave after the learned potential's quench.", "known_error": "It was 4% from the measured density (root mean square) in 45 oxide glasses and dense films.", "g_per_cm3": 8.51}, "thermal_conductivity": {"method": "Calculated by the harmonic theory of Allen and Feldman, in r²SCAN+rVV10 without spin, by our plane-wave PAW DFT code. That relaxed each cell's atoms again at its volume, to 0.003 eV/Å, and found its force constants by perturbation theory, at 500 eV and Γ. They were interpolated to 4×4×4 wavevectors, with the long-ranged forces of the Born charges. A mode's diffusivity sums its couplings to the others by the heat flux, and we gave that sum's delta function a Gaussian's standard deviation of 1.1 meV, which is four spacings of the lower half of the modes. The modes have Bose–Einstein statistics, and the structure is frozen at every temperature. Anharmonicity, the long free paths of sound waves, any electrons' heat and a film's interfaces are left out.", "known_error": "It usually reads low, and it failed its check on films. For about 55 bulk oxide glasses at room temperature, it gave a median 0.8 of the measured value, and 0.65 to 1.1 for eight in ten. About a quarter of those were measured as diffusivities, which we multiplied by our own heat capacities. For 19 oxide and nitride films the median was 0.8 too, but that range was 0.5 to 1.6, and it predicted the changes between one laboratory's films no better than assuming none. In–Zn and In–Ga–Zn oxides read 0.45 to 0.75, and no oxide of Hf or Zr could be checked. Other temperatures are nearly unchecked, and the cold values can be much lower still, as Si₃N₄'s was at 100 K.", "numerical_tests": "In tests on three to fourteen oxide cells each, other k-points, a higher cutoff or HSE06 moved the value at 300 K by under 2%. Twice the atoms moved Al₂O₃'s by 2%, and SiO₂'s by −1 ± 8%. VASP's force constants, with our own sum, agreed within 3% in two cells.", "cautions": ["Some of these results are doubtful; see the notes after them."], "at_300_k_w_per_m_k": 0.836, "its_standard_error_over_the_cells": 0.01, "by_cell_at_300_k_w_per_m_k": {"1": 0.794, "2": 0.829, "3": 0.856, "4": 0.836, "5": 0.873, "6": 0.825}, "thermal_diffusivity_at_300_k_mm2_per_s": 0.327, "by_temperature_w_per_m_k": {"100 K": 0.405, "150 K": 0.564, "200 K": 0.686, "250 K": 0.773, "300 K": 0.836, "400 K": 0.913, "500 K": 0.956, "600 K": 0.981}, "notes_on_the_results": {"cautions": ["In cell 4, some interpolated modes away from Γ are imaginary, and are left out."]}}, "minimum_thermal_conductivity": {"method": "Cahill and Pohl's formula, for comparison, with the speeds of sound from Voigt's averages of VASP's r²SCAN+rVV10 elastic constants. For those a learned potential proposed how the ions follow a strain.", "known_error": "For about 75 oxides and nitrides, the value at 300 K was a median 1.0 times the measured one, and 0.7 to 1.6 for eight in ten. Such cells' Young's moduli average about a fifth under the measured ones, so the speeds are probably a tenth low.", "longitudinal_and_transverse_speeds_km_per_s": [4.74, 2.51], "at_300_k_w_per_m_k": 0.92, "at_high_temperature_w_per_m_k": 1.0}, "thermodynamics": {"method": "Our harmonic sums over the same r²SCAN+rVV10 modes of our DFT code, at constant volume.", "known_error": "They weren't checked against measurements. They leave out anharmonicity, expansion, the glass transition and the configurational entropy.", "heat_capacity_j_per_g_k": {"100 K": 0.125, "150 K": 0.187, "200 K": 0.237, "250 K": 0.274, "300 K": 0.301, "400 K": 0.335, "500 K": 0.354, "600 K": 0.365}, "vibrational_entropy_at_300_k_j_per_k_and_mole_of_atoms": 20.1, "zero_point_energy_mev_per_atom": 67.1}, "vibrations": {"method": "Our sums over the same harmonic r²SCAN+rVV10 modes and Allen–Feldman diffusivities of our DFT code, with the cells pooled. A participation ratio is 1 where all atoms share a mode's energy equally.", "known_error": "They weren't checked against measurements. In four cells of various glasses, VASP's wavenumbers agreed within about 5 cm⁻¹ (root mean square). So small a cell describes the lowest band poorly, and overstates a localised mode's participation ratio.", "columns": ["per cent of the modes", "their mean diffusivity in mm²/s", "per cent of the conductivity at 300 K", "their mean participation ratio at Γ", "per cent of the infrared intensity at Γ, by the Born charges of every cell"], "by_wavenumber_per_cm": {"0 to 50": [1.8, 0.837, 6.0, 0.17, 0.1], "50 to 100": [8.0, 0.46, 14.6, 0.22, 0.8], "100 to 150": [10.0, 0.378, 14.8, 0.25, 1.6], "150 to 200": [8.9, 0.311, 10.5, 0.32, 3.7], "200 to 250": [7.8, 0.258, 7.4, 0.36, 6.7], "250 to 300": [7.1, 0.275, 6.9, 0.36, 12.0], "300 to 350": [7.3, 0.306, 7.4, 0.34, 15.5], "350 to 400": [7.1, 0.308, 6.8, 0.35, 12.7], "400 to 450": [7.2, 0.308, 6.4, 0.35, 12.4], "450 to 500": [7.1, 0.294, 5.6, 0.34, 10.9], "500 to 550": [6.7, 0.293, 4.8, 0.31, 8.7], "550 to 600": [5.8, 0.263, 3.4, 0.29, 6.3], "600 to 650": [4.7, 0.247, 2.3, 0.26, 3.7], "650 to 700": [3.5, 0.242, 1.5, 0.26, 1.7], "700 to 750": [3.3, 0.22, 1.2, 0.22, 1.3], "750 to 800": [2.8, 0.157, 0.6, 0.14, 1.5], "800 to 850": [0.8, 0.069, 0.1, 0.06, 0.3], "850 to 900": [0.1, 0.011, 0.0, 0.03, 0.1]}}, "dielectric_response": {"method": "Perturbation theory in r²SCAN+rVV10 by our DFT code, on a shifted 2×2×2 mesh, with the ions' part from the harmonic modes at Γ. One soft mode can dominate that part in a cell, so these are medians over every cell.", "known_error": "These weren't themselves checked against measurements. In 356 oxide cells both constants were a median 2% above those of a method in VASP, whose static constant erred by about 25% against measured oxides. That one was 1.6 to 1.8 times too high for five of nine films with much La or Zr, and only 0.4 to 0.6 of the four highest measured constants, those of Nb₂O₅, SrTa₂O₆, LaLuO₃ and a bismuth borate.", "electronic_dielectric_constant": 4.18, "static_dielectric_constant": 19.0, "mean_born_charges_e": {"Hf": 4.89, "La": 4.31, "Mg": 2.14, "O": -2.43}}, "run_times": ["r²SCAN+rVV10 relaxation, perturbation theory with a field and Allen–Feldman sums in our DFT code, 6 runs (100 to 103 atoms): 706 to 1,081 s each on 16 vCPUs (AMD EPYC)."]}